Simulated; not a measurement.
{"formula": "ZrSnBi", "space_group": "P4/nmm", "property": "electric field gradients and quadrupole couplings", "method": {"name": "r²SCAN+rVV10", "program": "dft", "known_error": "In our tests on 74 crystals, 83 quadrupole couplings of various elements lay typically 10% from the measured ones, and within 25% four times in five, though small ones can be far off."}, "notes": ["The gradients are for atoms at rest. Vzz is the tensor's principal value of largest size. A coupling is the size of eQVzz/h, for the isotope's tabulated quadrupole moment Q (Stone, IAEA, INDC(NDS)-0833, 2021, and for Bi arXiv:2503.19488). The gradients are calculated with harder PAW data than usual, which can change the gradients at elements other than Bi by about a tenth.", "Spin–orbit coupling is left out, which can move the gradients at and beside Sn and Bi. In our tests it moved some heavy elements' by next to nothing, and Bi's in Bi₂Se₃ by over half."], "caution": "Some of these results are doubtful; see the notes after them.", "values": {"sites": {"Zr": {"Vzz_1e21_V_per_m2": -2.0, "asymmetry": 0.0, "isotope": "91Zr", "quadrupole_coupling_size_MHz": 8.52, "highest_NQR_line_MHz": 2.56}, "Sn": {"Vzz_1e21_V_per_m2": -21.8, "asymmetry": 0.0}, "Bi": {"Vzz_1e21_V_per_m2": 18.3, "asymmetry": 0.0, "Vzz_axis": "along c (towards a neighbouring Zr)", "isotope": "209Bi", "quadrupole_coupling_size_MHz": 187, "highest_NQR_line_MHz": 31.2}}}, "structure": {"origin_choice": 2, "cell": {"a": 4.082, "c": 8.912}, "sites": [["Zr", "2c", 0.25, 0.25, 0.2599], ["Sn", "2a", 0.75, 0.25, 0], ["Bi", "2c", 0.25, 0.25, 0.6191]], "relaxed_in": "r²SCAN+rVV10", "starting_structure": "a calculated one from the Alexandria database"}, "ground_state": {"method": "r²SCAN+rVV10", "program": "dft", "energy_above_hull_meV_per_atom": 0, "magnetic_order": "none"}, "notes_on_the_results": {"notes": ["By Löwdin's projections, Bi's p orbital along the axis of Vzz holds 1.12 electrons, and the two across it 1.18 each on average. These counts move charge from anions to cations, so they compare only between sites with like neighbours, and to about 0.03 electron. In our tests an imbalance of under 0.2 electron followed the gradient poorly.", "At Zr and Sn, a coarser mesh of k-points may change the gradient by up to a quarter, or by 0.04 × 10²¹ V/m² where it is small."]}, "run_times": {"this_property": ["r²SCAN+rVV10 single point with electric field gradients (6 atoms, 2,700 k-points, 800 eV cutoff): 26 s on 16 vCPUs (AMD EPYC).", "r²SCAN+rVV10 single point with electric field gradients (6 atoms, 1,210 k-points, 800 eV cutoff): 54 s on 4 vCPUs (AMD EPYC).", "r²SCAN+rVV10 single point (6 atoms, 576 k-points): 17 s on 4 vCPUs (AMD EPYC).", "Together these used 12 vCPU-minutes."]}}